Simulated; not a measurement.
{"formula": "InSb2Te", "space_group": "P4/mmm", "property": "electric field gradients and quadrupole couplings", "method": {"name": "r²SCAN+rVV10", "program": "dft", "known_error": "In our tests on 74 crystals, 83 quadrupole couplings of various elements lay typically 10% from the measured ones, and within 25% four times in five, though small ones can be far off."}, "notes": ["The gradients are for atoms at rest. Vzz is the tensor's principal value of largest size. A coupling is the size of eQVzz/h, for the isotope's tabulated quadrupole moment Q (Stone, IAEA, INDC(NDS)-0833, 2021). A site's number counts its element's sites in the structure's order.", "Spin–orbit coupling is left out, which can move the gradients at and beside In, Sb and Te. In our tests it moved some heavy elements' by next to nothing, and Bi's in Bi₂Se₃ by over half."], "caution": "Some of these results are doubtful; see the notes after them.", "values": {"sites": {"In": {"Vzz_1e21_V_per_m2": -7.11, "asymmetry": 0.0, "isotope": "115In", "quadrupole_coupling_size_MHz": 133, "highest_NQR_line_MHz": 22.1}, "Sb1": {"Vzz_1e21_V_per_m2": -14.9, "asymmetry": 0.0, "Vzz_axis": "along c (towards a neighbouring In)", "isotope": "121Sb", "quadrupole_coupling_size_MHz": 195, "highest_NQR_line_MHz": 58.6}, "Sb2": {"Vzz_1e21_V_per_m2": 11.1, "asymmetry": 0.0, "Vzz_axis": "along c (towards a neighbouring Te)", "isotope": "121Sb", "quadrupole_coupling_size_MHz": 145, "highest_NQR_line_MHz": 43.6}, "Te": {"Vzz_1e21_V_per_m2": 20.6, "asymmetry": 0.0}}}, "structure": {"cell": {"a": 4.377, "c": 6.096}, "sites": [["In", "1a", 0, 0, 0], ["Sb", "1b", 0, 0, 0.5], ["Sb", "1d", 0.5, 0.5, 0.5], ["Te", "1c", 0.5, 0.5, 0]], "relaxed_in": "r²SCAN+rVV10", "starting_structure": "a calculated one from the Alexandria database"}, "ground_state": {"method": "r²SCAN+rVV10", "program": "dft", "energy_above_hull_meV_per_atom": 74, "magnetic_order": "none"}, "notes_on_the_results": {"notes": ["At Sb2, a coarser mesh of k-points changes the gradient by 8%.", "By Löwdin's projections, Sb1's p orbital along the axis of Vzz holds 1.18 electrons, and the two across it 1.05 each on average; Sb2's p orbital along the axis of Vzz holds 0.96 electrons, and the two across it 1.07 each on average. These counts move charge from anions to cations, so they compare only between sites with like neighbours, and to about 0.03 electron. In our tests an imbalance of under 0.2 electron followed the gradient poorly.", "At In and Te, a coarser mesh of k-points may change the gradient by up to a quarter, or by 0.04 × 10²¹ V/m² where it is small."]}, "run_times": {"this_property": ["r²SCAN+rVV10 single point with electric field gradients, 2 runs (4 atoms): 8 s (3,380 k-points) and 15 s (8,424 k-points) on 16 vCPUs (AMD EPYC).", "r²SCAN+rVV10 single point (4 atoms, 1,792 k-points): 18 s on 4 vCPUs (AMD EPYC).", "Together these used 7.3 vCPU-minutes."]}}